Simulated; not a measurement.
{"formula": "Ga4GeSb2Te", "space_group": "I-42m", "property": "point defect", "of": {"defect": "interstitial H"}, "method": {"name": "HSE06 supercell at one k-point, with the atoms held where r²SCAN+rVV10 left them after a search in PBEsol, and corrected for its size", "program": "VASP 6.6.1, with our DFT code for the band gap and the permittivities, our DFT code for the step to the valence-band top, and pydefect 0.10.1 for the correction", "known_error": "Hydrogen's levels were 0.09 eV from measured ones on average in eight semiconductors. Any check of this hybrid's levels against measurement, here or in the notes, used r²SCAN's step from the supercell's highest filled level to the valence-band top. None was repeated with the hybrid's own step, which is used here. That step is calculated in our DFT code, and is taken to be the same in VASP."}, "notes": ["Charges from +1 to −1 were calculated, in a supercell of 48 atoms whose images lie 11.3 Å apart. There, at one mean-value k-point, away from Γ, VASP relaxed 13 defect structures with PBEsol, and then, with r²SCAN+rVV10, the best at each charge that the defect held. A relaxation stops, often at its first step in the second functional, once it is predicted to gain under 4 meV more in the first or 8 meV in the second, and that gain is counted. One that runs out of steps may have up to 50 meV left. The size correction (after Kumagai and Oba) uses a static permittivity of 16.1 to 16.5 by axis.", "Only its likeliest places were calculated, so a lower one may have been missed. Only the nearest neighbours are listed, so longer bonds may be left out.", "The remaining notes are on the crystal's structure and ground state.", "The ground state's two gaps alone don't show whether spin–orbit coupling has inverted the bands.", "Without spin–orbit coupling, a narrow gap in r²SCAN+rVV10 of a compound of Sb, Te, Hg or Tl can be too wide as well as too narrow.", "With spin–orbit coupling a gap in r²SCAN+rVV10 is usually too narrow, unless the bands are inverted, so it needn't be nearer the real one than the gap without."], "values": {"host_band_gap_eV": 0.91, "stable_charges": [1, -1], "transition_levels": [{"charges": "+1/-1", "above_valence_band_eV": 0.52, "below_conduction_band_eV": 0.39}]}, "structure": {"cell": {"a": 6.022, "c": 12.047}, "sites": [["Ga", "8i", 0.228, 0.228, 0.1223], ["Ge", "2a", 0, 0, 0], ["Sb", "4d", 0, 0.5, 0.25], ["Te", "2b", 0, 0, 0.5]], "relaxed_in": "r²SCAN+rVV10", "starting_structure": "a calculated one, made by putting other elements into a structure from the Materials Project or the Crystallography Open Database and relaxing it with the learned potential PET-OMat"}, "ground_state": {"method": "r²SCAN+rVV10", "program": "our DFT code", "energy_above_hull_meV_per_atom": 5, "magnetic_order": "none"}, "notes_on_the_results": {"notes": ["VASP then ran HSE06 on three of the defect's structures and on the perfect cell, with the atoms held. Those are the states that were stable in r²SCAN or might become so, and the hybrid hasn't tested any other charge. The valence-band top is the perfect cell's highest level, moved by HSE06's own step from its k-point to the true top, and the gap of 0.9 eV is HSE06's by our DFT code. These values leave out spin–orbit coupling, which narrows the ground state's gap by 0.19 eV. The step from the perfect cell's highest filled level to the valence-band top is 0.52 eV, by two HSE06 runs in our DFT code on r²SCAN+rVV10's structures: the perfect supercell at its one k-point, and the crystal's own cell on a k-mesh. Having only one k-point shifts that level, usually downwards through the exact exchange, and counting the step from it cancels that error.", "As the Fermi level rises through the gap, the defect's charge goes from +1 to −1. (+1/−1) lies 0.52 eV above the valence-band top and 0.39 eV below the conduction-band bottom. It takes more than one electron at once (negative U), and there the charge 0 lies 0.38 eV higher by a hydrogen-like estimate.", "Counting from the valence-band top, the study from r²SCAN+rVV10's energies, in the same gap, has (+1/−1) at 0.40 eV.", "At a charge of +1, it has 1 Ge at 1.62 Å and 1 Ga at 1.71 Å. At a charge of −1, it has 2 Ga at 1.77 Å."]}, "run_times": {"this_property": ["Our DFT code, r²SCAN single point, 2 runs (8 atoms): 8 s (75 k-points) and 9 s (200 k-points) on 4 vCPUs (Intel Xeon).", "Our DFT code, r²SCAN single point with band energies, 3 runs (8 atoms, 5×5×5 k-mesh): from 9 s (bands at 4 k-points) to 20 s (bands at 70 k-points) on 4 vCPUs (Intel Xeon), summing to 39 s.", "Our DFT code, HSE06 single point with band energies (8 atoms, 75 k-points, bands at 1 k-point): 53 s on 16 vCPUs (AMD EPYC).", "Our DFT code, r²SCAN DFPT Γ-point phonons, permittivity and Born charges with their ground state (8 atoms, 200 k-points, further k-points of its own for the field's response): 2.4 min on 16 vCPUs (Intel Xeon).", "pydefect, finite-size charge corrections, 15 runs: 2 to 4 s each on 4 vCPUs (AMD EPYC), summing to 40 s.", "Our DFT code, HSE06 single point of the perfect supercell for the step to the valence-band top (48 atoms, 1 k-point): 10 s on 16 vCPUs (Intel Xeon).", "Our DFT code, HSE06 single point with band edges for the step to the valence-band top (8 atoms, 100 k-points): 18 s on 16 vCPUs (Intel Xeon).", "Its runs, timed or not, include those on the perfect crystal, and the semilocal search for the defect's structures."]}}